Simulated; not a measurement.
{"title": "On CoCl₂(10-14), one Co atom takes 1 NMe₃", "sort": "ligand addition", "process": "A model of a step in thermal atomic layer etching. Materials and reagents are varied systematically, so this pair needn't be a known or workable etch.", "surface": "CoCl₂(10-14). The reacting atom is one of the top Co atoms, chosen for its low coordination. It starts with 5 Cl as neighbours, of which no Cl is terminal.", "notation": "Each energy is that of its equation's right side less the left, so it's negative where energy is released. What isn't in square brackets is a gas. NMe₃ is trimethylamine.", "series": [{"series": "On chlorides, heavier halides and chlorinated surfaces, a metal atom takes 1 NMe₃", "what_changes": "the surface", "here": "CoCl₂(10-14)"}, {"series": "On the (10-14) face of a dichloride of the CdCl₂ type, a metal atom takes 1 NMe₃", "what_changes": "the compound", "here": "CoCl₂"}, {"series": "On CoCl₂(10-14), one Co atom takes 1 of a neutral base", "what_changes": "the ligand", "here": "NMe₃"}, {"series": "On CoCl₂(10-14), one Co atom takes one NMe₃ after another", "what_changes": "their number", "here": 1}], "method": {"slab": "The slab was cut from the crystal, at r²SCAN+rVV10's lattice, as a stoichiometric and nonpolar one whose ending the learned potential PET-MAD chose. Both its sides were relaxed in r²SCAN+rVV10 before its lowest atoms were held. Its ions start in high spin, all parallel. The searches for lower electronic states keep that order, and no Hubbard U is used. For this record DFT relaxed all but the 18 held atoms of the slab's 72 (Co₂₄Cl₄₈), in a periodic cell of 12.70 by 12.70 Å at 67° (1.49 nm²) that is 27.5 Å high.", "dft": "Plane-wave PAW DFT in our DFT code, with a cutoff of 570 eV (around which the plane waves fade out), the Γ point alone, Gaussian smearing of 0.02 eV and a dipole correction. Each gas is one molecule in a box, at the same cutoff. Structures were converged on r²SCAN+rVV10's own forces, to 0.03 eV/Å unless a doubt says otherwise, by our optimiser, in which a learned potential only chooses the next point. Each energy is then a single point with a search for lower electronic states, magnetic ones included. The values in HSE06-D3(BJ), rev-vdW-DF2, RPBE and ωB97M-V are such single points on r²SCAN+rVV10's structures, and not those methods' own minima or saddles. RPBE has no dispersion term, so can put a state that dispersion binds, as it does a large adsorbed molecule, far too high.", "search": "Each changed surface was searched with the potential PET-MAD-S 1.6, learned from r²SCAN without spin, with D3(BJ) added, in 144 to 480 relaxations from random starts, short hot dynamics, ligands placed anew and hops of anions. That potential was shown Mg in place of Co, and Zn for the reacting atom. The lowest forms were then annealed and ranked again by a second learned potential, for further starts. Only forms in which every ligand is whole and bonded to the reacting atom, and no other metal atom has moved by over 1.6 Å, were counted. Those counts include a deeper search, from new starts and with more moves of anions, for the surface without its Co atom and 2 Cl. The vacancy was also searched without the limit on moves, which gained 0.1 eV at most. Molecules' shapes and spins were searched with the learned potential OrbMol-v2. DFT relaxed the lowest one or few of each, and its own lowest is given. A lower form may exist.", "crystal": "The bulk crystal is CoCl₂ in the space group R-3m, relaxed in r²SCAN+rVV10, with a 7×7×7 mesh of k-points. It starts as a ferromagnet, and its largest moment in μB ends at 2.7 in HSE06-D3(BJ), 2.5 in RPBE, 2.5 in rev-vdW-DF2, 2.6 in r²SCAN+rVV10 and 2.7 in ωB97M-V."}, "known_errors": ["This sort of step hasn't been checked against measurements on surfaces.", "A search with twice the effort and another seed led DFT to a form of one of the changed surfaces over 0.1 eV lower in 11 of 46 repeated cases (by up to 1.33 eV). Those repeats were made without any deeper search. On halides, slabs with 1.5 to 2.1 times the atoms changed 12 cases' energies by 0.076 eV on average (2.1% of their mean size), and by at most 0.22. VASP, on the same structures and where it found the same total moments, changed 26 cases' energies by 0.035 eV on average (1.3% of their mean size), and by at most 0.18. A finer k-mesh changed 24 cases' energies by 0.007 eV on average (0.2% of their mean size), and by at most 0.08.", "With two or more ligands on the atom, one search alone can miss a far lower form. ", "Molecules and crystals passed our check of the changes between like cases, against measured or tabulated enthalpies, which include the vibrations that these energies lack. r²SCAN+rVV10's mean errors, with their shares of the enthalpies' mean size, were 0.17 eV (5%) for 19 sublimations of halides, 0.10 eV (9%) for 13 gaseous dimers and adducts, 0.31 eV (33%) for 9 gas reactions that each exchange two to four F for Cl (half of it from InF₃ alone) and 0.33 eV (35%) for 4 reactions that form gaseous acetylacetonates. In the first two groups its values mostly lie above the enthalpies. On r²SCAN+rVV10's structures the four shares were 4, 8, 50 and 52% in HSE06-D3(BJ); 11, 10, 39 and 46% in rev-vdW-DF2; 43, 42, 41 and 53% in RPBE; 4, 5, 35 and 24% in ωB97M-V.", "Energies are electronic ones, extrapolated to no smearing, with no zero-point, thermal or entropy terms and no spin–orbit coupling. They hold for this slab and coverage, and the slab's size wasn't varied for this case.", "These are differences between minima. No barrier was calculated, nor any decomposition of the ligands, and each gas is the one written molecule, though some would condense or form larger ones."], "values": [{"quantity": "energy to take up the last ligand", "definition": "[the starting surface] + NMe₃ → [the surface with 1 NMe₃ on its Co atom]", "eV": {"r²SCAN+rVV10": -1.17, "HSE06-D3(BJ)": -1.1, "rev-vdW-DF2": -1.04, "RPBE": -0.2, "ωB97M-V": -1.25}, "agreement": "The 4 methods with dispersion agree on the sign, and span 0.21 eV, or 18% of r²SCAN+rVV10's value. RPBE, without dispersion, has the same sign as r²SCAN+rVV10."}, {"quantity": "energy for the atom to leave with its ligands", "definition": "[the surface with 1 NMe₃ on its Co atom] → [the surface without its Co atom and 2 Cl] + CoCl₂(NMe₃)", "eV": {"r²SCAN+rVV10": 2.59, "HSE06-D3(BJ)": 2.78, "rev-vdW-DF2": 1.86, "RPBE": 0.22, "ωB97M-V": 3.0}, "agreement": "The 4 methods with dispersion agree on the sign, and span 1.14 eV, or 44% of r²SCAN+rVV10's value. RPBE, without dispersion, has the same sign as r²SCAN+rVV10."}, {"quantity": "energy for the atom to leave as its plain halide", "definition": "[the starting surface] → [the surface without its Co atom and 2 Cl] + CoCl₂", "eV": {"r²SCAN+rVV10": 2.85, "HSE06-D3(BJ)": 3.03, "rev-vdW-DF2": 2.12, "RPBE": 0.88, "ωB97M-V": 3.11}, "agreement": "The 4 methods with dispersion agree on the sign, and span 0.99 eV, or 35% of r²SCAN+rVV10's value. RPBE, without dispersion, has the same sign as r²SCAN+rVV10."}, {"quantity": "energy of the whole removal from this site", "definition": "[the starting surface] + NMe₃ → [the surface without its Co atom and 2 Cl] + CoCl₂(NMe₃)", "eV": {"r²SCAN+rVV10": 1.41, "HSE06-D3(BJ)": 1.69, "rev-vdW-DF2": 0.83, "RPBE": 0.02, "ωB97M-V": 1.75}, "agreement": "The 4 methods with dispersion agree on the sign, and span 0.92 eV, or 65% of r²SCAN+rVV10's value."}, {"quantity": "energy of the whole removal from the bulk crystal", "definition": "[one Co atom's share of the bulk crystal] + NMe₃ → CoCl₂(NMe₃)", "eV": {"r²SCAN+rVV10": 0.87, "HSE06-D3(BJ)": 1.01, "rev-vdW-DF2": 0.59, "RPBE": -0.09, "ωB97M-V": 1.02}, "agreement": "The 4 methods with dispersion agree on the sign, and span 0.43 eV, or 49% of r²SCAN+rVV10's value. RPBE, without dispersion, has the opposite sign to r²SCAN+rVV10."}], "notes": ["HSE06-D3(BJ)'s values are less sure, since the program warned of the starting surface, the surface with 1 NMe₃ on its Co atom and the surface without its Co atom and 2 Cl (dispersion reference change).", "D3's coefficients for Co switch near these structures, by a step of about 0.05 eV for each such atom, so HSE06-D3(BJ)'s values, and any that build on them, are less sure."], "states": {"about": "All of these are r²SCAN+rVV10's, unless a key names another method. An atom's number is its place in the cell, and a bonded neighbour is any atom within about 1.3 times the sum of the covalent radii. Atoms' moments are Hirshfeld's. A slab's gap and edges are those of the whole thin slab at its k-points, surface states and underside included, so they aren't the material's own. Where a molecule has no bound empty level, its LUMO is a state of its box. The dipole is the whole cell's, and is positive where its positive end is on top. Numbers differ from state to state. Positions are those of the reacting atom, its ligands and their bonded neighbours, or of the atoms around a vacancy, with the vacuum along +z.", "each": [{"state": "the starting surface", "formula": "Co₂₄Cl₄₈", "bonded_neighbours_Å": {"Co15": "Cl63 2.32, Cl62 2.32, Cl44 2.35, Cl60 2.49, Cl45 2.49"}, "bonds_that_tie_it_to_the_surface_Å": {"Co15": [2.32, 2.32, 2.35, 2.49, 2.49]}, "bader_charges_e": {"Co15": 1.21}, "moments_muB": {"cell": 72.0, "Co15": 2.64, "sizes on the other Co": "2.62 to 2.64"}, "gap_eV": {"r²SCAN+rVV10": 1.56, "HSE06-D3(BJ)": 3.9}, "band_edges_from_the_vacuum_eV": {"r²SCAN+rVV10": {"highest_filled": -6.66, "lowest_empty": -5.1}, "HSE06-D3(BJ)": {"highest_filled": -7.62, "lowest_empty": -3.72}}, "dipole_e_Å": 0.01, "positions_Å": "Co15 14.56 9.95 13.64; Cl44 14.70 9.74 11.30; Cl45 14.06 7.51 13.74; Cl60 17.00 9.46 13.74; Cl62 15.25 12.11 14.14; Cl63 12.31 10.15 14.15"}, {"state": "the surface with 1 NMe₃ on its Co atom", "formula": "Co₂₄C₃H₉NCl₄₈", "other_starts_relaxed_by_dft_lie_higher_by_eV": [0.0], "bonded_neighbours_Å": {"Co15": "N73 2.19, Cl63 2.39, Cl62 2.39, Cl60 2.52, Cl45 2.52, Cl44 2.59"}, "bonds_that_tie_it_to_the_surface_Å": {"Co15": [2.39, 2.39, 2.52, 2.52, 2.59]}, "ligands'_bonds_to_metal_atoms_Å": ["NMe₃: N73–Co15 2.19"], "rise_from_its_starting_place_Å": 0.48, "bader_charges_e": {"Co15": 1.23, "N73": -1.05, "sum over the ligands": 0.13}, "moments_muB": {"cell": 72.0, "Co15": 2.64, "sizes on the other Co": "2.62 to 2.64"}, "gap_eV": {"r²SCAN+rVV10": 1.46, "HSE06-D3(BJ)": 3.89}, "band_edges_from_the_vacuum_eV": {"r²SCAN+rVV10": {"highest_filled": -5.72, "lowest_empty": -4.26}, "HSE06-D3(BJ)": {"highest_filled": -6.79, "lowest_empty": -2.9}}, "dipole_e_Å": 0.71, "positions_Å": "Co15 14.70 9.74 14.12; Cl44 14.73 9.70 11.53; Cl45 13.98 7.35 13.75; Cl60 17.18 9.48 13.75; Cl62 15.28 12.06 14.11; Cl63 12.33 10.10 14.11; N73 15.05 9.19 16.22; C74 15.88 7.98 16.39; C75 13.76 8.96 16.89; C76 15.73 10.31 16.90; H77 15.40 7.13 15.92; H78 16.00 7.77 17.46; H79 16.86 8.12 15.94; H80 13.92 8.73 17.94; H81 13.25 8.13 16.41; H82 13.13 9.85 16.81; H83 15.89 10.06 17.95; H84 15.14 11.21 16.82; H85 16.70 10.48 16.43"}, {"state": "NMe₃", "formula": "C₃H₉N", "bader_charges_e": {"N1": -1.03}}, {"state": "the surface without its Co atom and 2 Cl", "formula": "Co₂₃Cl₄₆", "other_starts_relaxed_by_dft_lie_higher_by_eV": [0.93], "bonded_neighbours_Å": {"Cl43": "Co7 2.34, Co23 2.34", "Cl59": "Co10 2.22, Co23 2.44", "Cl60": "Co16 2.22, Co7 2.44", "Co23": "Cl43 2.34, Cl53 2.43, Cl59 2.44, Cl56 2.50, Cl50 2.50, Cl48 2.52", "Co7": "Cl43 2.34, Cl53 2.43, Cl60 2.44, Cl45 2.50, Cl32 2.51, Cl30 2.52", "Co10": "Cl59 2.22, Cl58 2.27, Cl57 2.29, Cl56 2.29", "Co16": "Cl60 2.22, Cl61 2.27, Cl47 2.29, Cl45 2.29"}, "moments_muB": {"cell": 69.0, "sizes on the other Co": "2.60 to 2.64"}, "gap_eV": {"r²SCAN+rVV10": 1.39, "HSE06-D3(BJ)": 3.7}, "dipole_e_Å": 0.09, "positions_Å": "Co7 14.15 7.48 11.44; Co10 18.08 11.65 13.58; Co16 11.62 7.37 13.58; Co23 16.99 9.37 11.44; Cl43 14.69 9.75 11.33; Cl59 17.01 9.72 13.85; Cl60 13.81 7.60 13.85"}, {"state": "CoCl₂(NMe₃)", "formula": "CoC₃H₉NCl₂", "other_starts_relaxed_by_dft_lie_higher_by_eV": [0.0], "bonded_neighbours_Å": {"Co1": "N4 2.05, Cl3 2.12, Cl2 2.14"}, "bader_charges_e": {"Co1": 1.1, "Cl2": -0.64, "Cl3": -0.62, "N4": -1.07}, "moments_muB": {"molecule": 3.0, "Co1": 2.55, "Cl3": 0.18, "Cl2": 0.16}, "homo_lumo_gap_eV": {"r²SCAN+rVV10": 1.87, "HSE06-D3(BJ)": 4.29}, "positions_Å": "Co1 7.75 9.54 8.90; Cl2 6.22 9.70 7.40; Cl3 8.40 10.40 10.72; N4 8.93 8.02 8.20; C5 8.11 6.80 8.03; C6 10.03 7.75 9.15; C7 9.49 8.42 6.89; H8 7.69 6.52 8.99; H9 8.72 5.98 7.65; H10 7.30 7.01 7.34; H11 10.62 8.65 9.28; H12 9.61 7.47 10.11; H13 10.66 6.93 8.77; H14 10.13 7.63 6.49; H15 10.08 9.33 7.02; H16 8.67 8.63 6.20"}, {"state": "CoCl₂", "formula": "CoCl₂", "bonded_neighbours_Å": {"Co1": "Cl2 2.06, Cl3 2.06"}, "bader_charges_e": {"Co1": 1.06, "Cl3": -0.53}, "moments_muB": {"molecule": 3.0, "Co1": 2.58, "Cl2": 0.21, "Cl3": 0.21}}]}, "run_times": ["r²SCAN+rVV10 relaxation in our DFT code, with the learned potential PET-MAD choosing the steps, 7 runs (69 to 85 atoms): 333 to 756 s each on 16 vCPUs (AMD EPYC, Intel Xeon).", "r²SCAN+rVV10 single point in our DFT code, with a search for lower electronic states, 7 runs (69 to 85 atoms): 234 to 460 s each on 16 vCPUs (AMD EPYC, Intel Xeon).", "search for low forms with the learned potential PET-MAD and D3(BJ), 5 runs (69 to 85 atoms): 639 to 1,533 s each on 16 vCPUs (AMD EPYC).", "search for low forms with the learned potential PET-MAD and D3(BJ) (72 atoms): 906 s on 32 vCPUs (Intel Xeon).", "rev-vdW-DF2 single point in our DFT code, with a search for lower electronic states, 4 runs (69 to 85 atoms): 100 to 339 s each on 16 vCPUs (AMD EPYC, Intel Xeon).", "RPBE single point in our DFT code, with a search for lower electronic states, 4 runs (69 to 85 atoms): 73 to 152 s each on 16 vCPUs (AMD EPYC).", "HSE06-D3(BJ) single point in our DFT code, with a search for lower electronic states, 2 runs (69 to 72 atoms): 38 to 58 s each on one H100.", "ωB97M-V single point in our DFT code, with a search for lower electronic states, 3 runs (69 to 72 atoms): 124 to 126 s each on one H200.", "anneals by molecular dynamics, and relaxations with a learned potential, and not DFT, 3 runs (69 to 85 atoms): 78 to 108 s each on one shared H100.", "HSE06-D3(BJ) single point in our DFT code, with a search for lower electronic states (85 atoms): 2,226 s on 16 vCPUs (Intel Xeon).", "a run of our DFT code that needed more memory (85 atoms): 3,942 s on 16 vCPUs (Intel Xeon).", "ωB97M-V single point in our DFT code, with a search for lower electronic states (85 atoms): 160 s on one H100.", "search for a molecule's low forms with the learned potential OrbMol-v2, 3 runs (3 to 16 atoms): 11 to 45 s each on 8 vCPUs (AMD EPYC).", "r²SCAN+rVV10 relaxation of a molecule in our DFT code, with the learned potential OrbMol-v2 choosing the steps, 4 runs (3 to 16 atoms): 27 to 379 s each on 16 vCPUs (AMD EPYC, Intel Xeon).", "r²SCAN+rVV10 single point of a molecule in our DFT code, with a search for lower electronic states, 2 runs (3 to 13 atoms): 40 to 79 s each on 8 vCPUs (AMD EPYC).", "rev-vdW-DF2 single point of a molecule in our DFT code, with a search for lower electronic states, 2 runs (3 to 13 atoms): 22 to 40 s each on 8 vCPUs (AMD EPYC).", "RPBE single point of a molecule in our DFT code, with a search for lower electronic states, 2 runs (3 to 13 atoms): 11 to 25 s each on 8 vCPUs (AMD EPYC).", "HSE06-D3(BJ) single point of a molecule in our DFT code, with a search for lower electronic states (13 atoms): 30 s on 8 vCPUs (AMD EPYC).", "ωB97M-V single point of a molecule in our DFT code, with a search for lower electronic states (13 atoms): 89 s on 8 vCPUs (AMD EPYC).", "r²SCAN+rVV10 single point of a molecule in our DFT code, with a search for lower electronic states, 2 runs (16 atoms): 172 to 251 s each on 16 vCPUs (Intel Xeon, Intel Xeon 6975P-C).", "rev-vdW-DF2 single point of a molecule in our DFT code, with a search for lower electronic states (16 atoms): 70 s on 16 vCPUs (Intel Xeon).", "RPBE single point of a molecule in our DFT code, with a search for lower electronic states (16 atoms): 65 s on 16 vCPUs (Intel Xeon).", "HSE06-D3(BJ) single point of a molecule in our DFT code, with a search for lower electronic states (16 atoms): 109 s on 16 vCPUs (AMD EPYC).", "ωB97M-V single point of a molecule in our DFT code, with a search for lower electronic states (16 atoms): 816 s on 16 vCPUs (Intel Xeon).", "HSE06-D3(BJ) single point of a molecule in our DFT code, with a search for lower electronic states (3 atoms): 17 s on one H200.", "ωB97M-V single point of a molecule in our DFT code, with a search for lower electronic states (3 atoms): 27 s on one H200.", "HSE06-D3(BJ) single point in our DFT code, with a search for lower electronic states (69 atoms): 52 s on one H200.", "r²SCAN+rVV10 single point of the bulk crystal in our DFT code, with a search for lower electronic states (3 atoms): 8 s on 16 vCPUs (AMD EPYC).", "rev-vdW-DF2 single point of the bulk crystal in our DFT code, with a search for lower electronic states (3 atoms): 6 s on 16 vCPUs (AMD EPYC).", "RPBE single point of the bulk crystal in our DFT code, with a search for lower electronic states (3 atoms): 6 s on 16 vCPUs (AMD EPYC).", "HSE06-D3(BJ) single point of the bulk crystal in our DFT code, with a search for lower electronic states (3 atoms): 100 s on 16 vCPUs (AMD EPYC).", "ωB97M-V single point of the bulk crystal in our DFT code, with a search for lower electronic states (3 atoms): 30 s on one H200."]}